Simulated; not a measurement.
{"formula": "Na3SmDy2Se6", "space_group": "C2/m", "property": "refractive index and optical absorption", "method": {"name": "r²SCAN+rVV10 by independent particles, moved to HSE06's gap, without excitons, local fields, phonons or spin–orbit coupling", "program": "our DFT code", "known_error": "We have no test with 4f electrons held in the core, and in our tests on 54 other crystals with direct gaps over 1.2 eV, it missed the refractive index measured below the gap by 3% on average."}, "notes": ["The 4f electrons of Sm and Dy are held in the core, so every transition from or to them is missing, and the real crystal can absorb light below these onsets.", "The onsets share the error of HSE06's gap. In our tests on six semiconductors with 4f electrons in the core, HSE06's gap was narrower than the measured one, mostly an edge of absorption, by 0.35 eV on average and by up to 0.6.", "Coordinates of k are in the reciprocal axes of the conventional cell.", "The remaining notes are on the crystal's structure and ground state.", "Sm and Dy are calculated as trivalent, with their 4f electrons held in the core, so those moments and levels are left out. Their PAW files are pslibrary's, regenerated with an added f projector that was set by agreement with VASP.", "Sm's empty 4f level may really lie below the conduction band, and narrow the gap.", "The gap in r²SCAN+rVV10 is usually too narrow, unless a real 4f level lies inside it."], "values": {"refractive_index_at_long_wavelengths": 2.38, "electronic_permittivity": 5.65, "refractive_index_at_589_nm": 2.54, "refractive_index_at_589_nm_by_polarisation": {"perpendicular to the ab plane": 2.41, "along b": 2.6, "along a": 2.6}, "birefringence_at_long_wavelengths": 0.135, "birefringence_at_589_nm": 0.185, "abbe_number": 11, "onset_of_direct_absorption_at_1_per_μm_eV": 3.49, "onset_above_band_gap_eV": 0.91, "onset_of_direct_absorption_at_10_per_μm_eV": 3.57, "direct_absorption_at_589_nm_per_μm": 0, "efficiency_of_an_ideal_solar_cell_0.5_μm_thick_by_direct_absorption_percent": 1.0}, "structure": {"cell": {"a": 7.157, "b": 12.392, "c": 7.27, "beta": 109.16}, "sites": [["Na", "2a", 0, 0, 0], ["Na", "4g", 0, 0.3343, 0], ["Sm", "2d", 0, 0.5, 0.5], ["Dy", "4h", 0, 0.1668, 0.5], ["Se", "4i", 0.2397, 0, 0.7345], ["Se", "8j", 0.2474, 0.3308, 0.7342]], "relaxed_in": "r²SCAN+rVV10", "starting_structure": "a calculated one from the Alexandria database"}, "ground_state": {"method": "r²SCAN+rVV10", "program": "our DFT code", "energy_above_hull_meV_per_atom": 1, "magnetic_order_without_4f_moments": "none"}, "notes_on_the_results": {"notes": ["Every transition is moved up by 0.48 eV, which makes the least direct gap 3.07 eV, as in HSE06. The band gap in HSE06 is 2.58 eV, and without phonons nothing is absorbed between the two.", "The transition across r²SCAN+rVV10's least direct gap, at a point near k = (0, 0.83, 0), is forbidden or nearly so: its Kane energy 2|p|²/m is under 0.01 eV. The first transition at that point whose mean Kane energy is 1 eV or more lies 0.57 eV higher.", "Direct absorption that is under 1 per μm, but can still matter in a thick piece, begins at the least direct gap of 3.07 eV.", "The polarisations' onsets lie close together: their spread, from where one reaches 1 per μm to where all do, is 0.05 eV.", "Up to 10 eV, the mean ε₂, smoothed by 0.1 eV, has peaks of 11 at 4.0 eV and 10 at 6.6 eV.", "Sunlight (AM1.5G) offers 5.2 mA/cm² above the band gap of 2.58 eV, of which a film 500 nm thick on a mirror, with no reflection at its front, absorbs 0.5 by direct transitions. With only the radiative loss of a perfect absorber with that gap, a film's efficiency would be 1.0%. With so indirect a gap a real film also absorbs with a phonon's help, as silicon does, and could be far more efficient."]}, "run_times": {"this_property": ["Our DFT code, HSE06 single point with band energies (12 atoms, 36 k-points, bands at 4 k-points): 2.8 min on 16 vCPUs (Intel Xeon).", "Our DFT code, r²SCAN+rVV10 single point with independent-particle optics (12 atoms, 63 k-points, 149 bands, k·p interpolation between the k-points): 4.0 min on 4 vCPUs (Intel Xeon).", "Our DFT code, r²SCAN+rVV10 single point with independent-particle optics (12 atoms, 63 k-points, 1 k-point for the optics, 40 empty bands): 67 s on 4 vCPUs (Intel Xeon).", "Together these used 65 vCPU-minutes."]}}